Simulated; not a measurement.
{"film": "borophosphosilicate glass with three B and two P to 14 Si", "guest": "Fe", "charge": "0", "method": "Plane-wave PAW DFT in our DFT code, at Γ, in fixed periodic cells with one added atom of the guest. Many starts were proposed by a learned potential, and r²SCAN found every structure here, with a cutoff of 330 eV, coarse grids and a held total spin. Energies are single points at those structures, with a free spin and the program's search for lower electronic states, in r²SCAN, r²SCAN+rVV10 and PBEsol at 570 eV, and in HSE06 and DD-PBE0 at 510 eV. (The cutoffs are smooth, and the program's warnings quote their upper ends, 10% higher.) Another method may prefer another site, spin or path than r²SCAN's. DD-PBE0 is PBE0 with 1/ε∞ of exact exchange, here 0.46. A full shell with a wide gap was tested for a magnetic state only in r²SCAN. There is no spin–orbit coupling, and no thermal or zero-point term. A cell's highest filled and lowest empty Kohn–Sham levels are given where they lie at the guest, shifted for its images, which can put them outside the gap.", "cells": "The film is modelled by 5 periodic cells, with no surface, which were chosen from 12 for a low energy and a wide gap. Each was built from chosen groups, with no dangling bond, by Wooten, Winer and Weaire's bond switching on our own rough springs, at a chosen 2.18 g/cm³, so its chemistry is assumed, and a deposited film has more defects. The learned potential PET-MAD-S 1.6 then relaxed each, with or without a brief anneal, and kept whichever of 40 or more local disturbances lowered it, and r²SCAN+rVV10 relaxed it to zero stress. This record uses 2 of them.", "check_against_measurements": "This film and charge haven't been checked. In the method's main check, which it missed, singly charged ions' barriers in SiO₂ and As₂Se₃ were about a quarter too low. Six looser comparisons were from 56% too low to 31% too high, and four disputed or doubtful measurements were missed by factors of 2 to 9.", "known_errors": "Cells' barriers scatter by a median 21% of their mean. A missed chain leaves a barrier too high, and a missed site too low. Searched twice as hard from another seed, 11 barriers under 2.8 eV moved by a mean of 7% (37% at worst). Higher ones are usually too high: 11 moved by a mean of 12% (39% at worst), mostly downwards. The RPA, at r²SCAN's structures, differed from 113 full shells' barriers by a mean of 4%, and VASP's r²SCAN from 14 barriers by 1%. In cells four times as large, 9 barriers at charge +1 moved by a mean of 1.4%, and 3 other saddles weren't found again. Real films have rarer and deeper traps, and other defects, than a few small cells do.", "film_alone": {"atoms_in_a_cell": {"Si": 28, "B": 6, "P": 4, "O": 75}, "density_g_per_cm3": 2.26, "r²SCAN_permittivity_at_Γ_as_a_median_of_three_cells": {"static": 3.95, "optical": 2.19}, "gap_at_Γ_eV": {"r²SCAN": 5.89, "r²SCAN+rVV10": 5.76, "PBEsol": 5.25, "HSE06": 7.01, "DD-PBE0": 9.91}}, "definitions": "A cell's barrier is the highest top on the lowest chain of hops found that takes the guest from its lowest site to a site at least 10 Å away, and counts from the lowest site. The search, in r²SCAN, pulled the guest from the low sites in many directions, ran elastic bands between some of them, converged the saddles that mattered, and relaxed to both sides of each. The other methods were run only at the first site and r²SCAN's one or two highest tops, so they can miss their own highest. It's that atom's own barrier, with no field and no other defect. The charge is the whole cell's, and the barrier has no correction for its images. The film's strain energy is that of its atoms as they stand, with the guest taken away, over the untouched film. Its lasting change compares the last site with the first, each emptied and relaxed. Two of the film's atoms count as bonded up to 0.33 Å over their covalent radii's sum, unless both are Si, Ge, B or P and they share two or more N, O or C neighbours. A bond is listed as broken or made only if their distance also changes by over 0.5 Å, and a metal's contacts with metals, Si or Ge aren't listed.", "this_charge's_mean_energy_over_the_stablest_at_mid-gap_eV": {"r²SCAN": 0.0, "HSE06": 0.0}, "mean_barrier_eV": {"r²SCAN": 2.57, "r²SCAN+rVV10": 2.56, "PBEsol": 2.37, "HSE06": 2.7, "DD-PBE0": 2.98}, "methods_spread_percent_of_r²SCAN's": 24, "methods_agree_on_the_cells'_order": true, "rates": {"about": "log₁₀ of the rate a second of such a move, from each method's mean barrier, with an assumed prefactor of 10¹³ a second, no field, and the film and the charge unchanged. An error of 0.2 eV is 1.5 powers of ten at 400 °C.", "100 °C": {"r²SCAN": -21.7, "r²SCAN+rVV10": -21.6, "PBEsol": -19.0, "HSE06": -23.5, "DD-PBE0": -27.2, "r²SCAN's_slowest_and_fastest_cells": [-30.8, -12.8]}, "400 °C": {"r²SCAN": -6.2, "r²SCAN+rVV10": -6.2, "PBEsol": -4.7, "HSE06": -7.2, "DD-PBE0": -9.3, "r²SCAN's_slowest_and_fastest_cells": [-11.3, -1.3]}}, "by_cell": {"cell 1": {"search": "7 paths that a learned potential proposed, 330 pulls (23 of them drawing together atoms of the film that had lost a bond) and 26 bands met 168 sites and 43 converged saddles, in 21,565 force calls, of which the last 4,227 gained little or nothing.", "barrier_eV": {"r²SCAN": 1.91, "r²SCAN+rVV10": 1.9, "PBEsol": 1.75, "HSE06": 1.98, "DD-PBE0": 2.17}, "r²SCAN": {"lowest_site": {"film's_bonds_changed": {"broken": {"P–O": 1}, "made": {"B–O": 2}}, "neighbours_Å": "O 1.89, O 1.90, O 2.22, O 2.24", "guest's_Bader_charge_e": 1.49, "cell's_moment_μB": 4.0, "guest's_Hirshfeld_moment_μB": 3.63, "lowest_empty_level": {"over_the_film's_valence_edge_eV": 3.03, "share_on_the_guest": 0.87}, "film's_strain_energy_eV": 7.05, "atoms_within_3.6_Å_of_the_guest_xyz": "O 0.01 -1.41 1.27; O -0.64 1.52 -0.94; O -0.02 -1.24 -1.84; O 2.04 -0.72 -0.59; O -2.23 -1.21 -0.60; Si 1.59 -1.39 -2.01; Si -1.63 -1.37 -2.10; O 2.68 1.46 0.58; P -0.05 -2.92 1.21; Si 3.31 0.06 0.09; P -1.23 2.65 -1.75"}, "highest_top": {"distance_from_the_lowest_site_Å": 2.7, "film's_bonds_changed_since_then": "none", "neighbours_Å": "O 1.84, O 2.00, O 2.28, O 2.29", "guest's_Bader_charge_e": 1.44, "cell's_moment_μB": 4.0, "guest's_Hirshfeld_moment_μB": 3.62, "lowest_empty_level": {"over_the_film's_valence_edge_eV": 2.15, "share_on_the_guest": 0.86}, "film's_strain_energy_eV": 7.6, "atoms_within_3.6_Å_of_the_guest_xyz": "O -1.77 -0.46 -0.23; O 1.95 0.36 -0.22; O 0.51 0.35 -2.20; O -0.19 -0.62 2.20; P -1.78 -1.98 -0.43; Si 1.73 1.27 -1.63; O -0.65 -2.32 -1.38; Si -0.30 -2.27 2.02; O 1.07 -2.64 1.29; O 1.18 2.69 -1.21; Si 0.92 0.29 3.03; O -1.55 -2.61 1.00; O 0.56 1.78 2.65; Si 3.05 0.52 1.06; O 2.34 -0.09 2.37"}, "hops": [{"top_eV": 1.91, "neighbours_at_the_top_Å": "O 1.84, O 2.00, O 2.28, O 2.29", "next_site_eV": 1.18, "neighbours_there_Å": "O 1.98, O 1.99, O 2.12, O 2.17, O 2.48, O 2.56", "guest_moves_Å": 3.6, "film's_largest_move_Å": 0.8, "lesser_sites_passed": 2}, {"top_eV": 1.7, "neighbours_at_the_top_Å": "O 2.06, O 2.07, O 2.08, O 2.10, O 2.53, O 2.57", "next_site_eV": 0.51, "neighbours_there_Å": "O 2.03, O 2.10, O 2.12, P 2.42", "guest_moves_Å": 3.9, "film's_largest_move_Å": 1.7, "lesser_sites_passed": 3}, {"top_eV": 1.61, "neighbours_at_the_top_Å": "O 1.95, O 2.21, B 2.29, P 2.31", "next_site_eV": 1.02, "neighbours_there_Å": "O 1.92, O 2.11, O 2.21, O 2.22", "guest_moves_Å": 3.1, "film's_largest_move_Å": 1.2, "lesser_sites_passed": 2}, {"top_eV": 1.42, "neighbours_at_the_top_Å": "O 1.84, O 2.17, O 2.26, O 2.53", "next_site_eV": 1.15, "neighbours_there_Å": "O 1.81, O 2.11, O 2.22, O 2.25", "guest_moves_Å": 3.7, "film's_largest_move_Å": 1.0, "lesser_sites_passed": 2}, {"top_eV": 1.8, "neighbours_at_the_top_Å": "O 1.77, O 2.03, O 2.16", "next_site_eV": 1.59, "neighbours_there_Å": "O 1.82, O 2.18, O 2.18, O 2.18", "guest_moves_Å": 2.8, "film's_largest_move_Å": 0.9, "lesser_sites_passed": 1}], "film's_bonds_changed_at_the_end": {"broken": {"B–O": 1}}, "lasting_change_in_the_film_eV": 0.0}}, "cell 2": {"search": "11 paths that a learned potential proposed, 583 pulls (57 of them drawing together atoms of the film that had lost a bond) and 13 bands met 176 sites and 41 converged saddles, in 28,249 force calls, of which the last 14,148 gained little or nothing.", "barrier_eV": {"r²SCAN": 3.24, "r²SCAN+rVV10": 3.22, "PBEsol": 2.99, "HSE06": 3.43, "DD-PBE0": 3.78}, "r²SCAN": {"lowest_site": {"film's_bonds_changed": {"broken": {"P–O": 1}}, "neighbours_Å": "O 1.85, O 1.85, O 1.94", "guest's_Bader_charge_e": 1.37, "cell's_moment_μB": 4.0, "guest's_Hirshfeld_moment_μB": 3.57, "highest_filled_level": {"over_the_film's_valence_edge_eV": 2.73, "share_on_the_guest": 0.91}, "lowest_empty_level": {"over_the_film's_valence_edge_eV": 4.8, "share_on_the_guest": 0.83}, "film's_strain_energy_eV": 6.58, "atoms_within_3.6_Å_of_the_guest_xyz": "O 1.79 0.12 -0.46; O -0.68 1.68 0.36; O -0.55 -1.65 -0.85; P -0.38 2.93 -0.54; Si 2.43 -0.38 -1.80; P 0.18 -2.33 -1.97; O -0.73 2.37 -2.08; O 1.26 2.89 -0.75; O 1.58 -1.78 -2.26; O -2.49 -1.44 1.99; O -2.95 0.96 -1.74"}, "highest_top": {"distance_from_the_lowest_site_Å": 8.1, "film's_bonds_changed_since_then": {"made": {"P–O": 1}}, "neighbours_Å": "O 2.17, O 2.17, Si 2.51", "guest's_Bader_charge_e": 0.46, "cell's_moment_μB": 4.0, "guest's_Hirshfeld_moment_μB": 3.54, "highest_filled_level": {"over_the_film's_valence_edge_eV": 3.45, "share_on_the_guest": 0.46}, "lowest_empty_level": {"over_the_film's_valence_edge_eV": 5.09, "share_on_the_guest": 0.57}, "film's_strain_energy_eV": 1.66, "atoms_within_3.6_Å_of_the_guest_xyz": "O -0.38 1.65 1.35; O 1.40 -1.63 0.32; Si -0.01 1.35 -2.12; O -0.27 2.54 -0.89; B -0.68 2.62 0.39; O 1.05 0.15 -2.63; Si 0.89 -2.90 -0.57; Si 2.58 -1.28 1.43; O 0.56 -2.42 -2.05; O -1.49 0.95 -2.76; O 3.14 0.14 0.96; O -0.49 -3.43 0.11; Si 0.59 -1.28 -3.20; Si -0.76 1.79 2.97; O 1.83 -1.15 2.85"}, "hops": [{"top_eV": 1.93, "neighbours_at_the_top_Å": "O 1.87, O 1.87, O 1.94, O 2.03", "next_site_eV": 0.66, "neighbours_there_Å": "O 1.88, O 1.98, O 2.02, O 2.23", "guest_moves_Å": 1.3, "film's_largest_move_Å": 2.8, "lesser_sites_passed": 1}, {"top_eV": 2.85, "neighbours_at_the_top_Å": "O 1.75, O 1.94, O 2.07, O 2.23, P 2.38", "next_site_eV": 1.31, "neighbours_there_Å": "O 1.75, O 1.93, P 2.43", "guest_moves_Å": 1.5, "film's_largest_move_Å": 2.0, "lesser_sites_passed": 4}, {"top_eV": 2.81, "neighbours_at_the_top_Å": "O 1.71, O 1.98, P 2.27", "next_site_eV": 2.36, "neighbours_there_Å": "O 1.84, O 1.93", "guest_moves_Å": 0.1, "film's_largest_move_Å": 2.0, "lesser_sites_passed": 1}, {"top_eV": 2.97, "neighbours_at_the_top_Å": "O 1.95, O 2.50", "next_site_eV": 2.48, "neighbours_there_Å": "O 2.06", "guest_moves_Å": 2.5, "film's_largest_move_Å": 1.1}, {"top_eV": 3.24, "neighbours_at_the_top_Å": "O 2.17, O 2.17, Si 2.51", "next_site_eV": 1.99, "neighbours_there_Å": "O 1.87, O 2.15, Si 2.37", "guest_moves_Å": 8.6, "film's_largest_move_Å": 1.2, "lesser_sites_passed": 5}, {"top_eV": 2.83, "neighbours_at_the_top_Å": "O 2.07, O 2.13, O 2.55, Si 2.73", "next_site_eV": 2.37, "neighbours_there_Å": "O 2.00, O 2.24, Si 2.36, O 2.37", "guest_moves_Å": 0.8, "film's_largest_move_Å": 1.2}], "film's_bonds_changed_at_the_end": {"made": {"P–O": 1}}, "lasting_change_in_the_film_eV": 0.0}}}, "run_times": ["further relaxations at one charge, in r²SCAN at the searches' cutoff, in our DFT code, 2 runs (114 atoms): 273 to 292 s each on one H100.", "a stretch of the search for hops, in r²SCAN at the searches' cutoff, in our DFT code, 7 runs (114 atoms): 843 to 4,267 s each on one H100.", "searches for saddles and their ends with a learned potential, and not DFT, 4 runs (114 atoms): 447 to 513 s each on one shared H100.", "saddles from proposed paths, in r²SCAN at the searches' cutoff, in our DFT code, 2 runs (114 atoms): 881 to 1,012 s each on one H100.", "bands that could complete a lower chain, in r²SCAN at the searches' cutoff, in our DFT code (114 atoms): 85 s on one H100.", "single points in r²SCAN, with the search for lower states, in our DFT code, 7 runs (113 to 114 atoms): 210 to 1,287 s each on 8 vCPUs (AMD EPYC 9755).", "single points in r²SCAN, then r²SCAN+rVV10, then PBEsol, with the search for lower states, in our DFT code, 5 runs (114 atoms): 234 to 615 s each on 8 vCPUs (AMD EPYC 9755).", "single points in HSE06, then DD-PBE0, with the search for lower states, in our DFT code, 5 runs (114 atoms): 43 to 74 s each on one H100.", "relaxations of the film with the guest taken out, in r²SCAN at the searches' cutoff, in our DFT code, 2 runs (113 atoms): 436 to 663 s each on 4 vCPUs (AMD EPYC 9755)."]}